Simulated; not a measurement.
{"formula": "Hf2Pt2Cu2InAl", "space_group": "P-4m2", "property": "relaxed structure and formation energy", "method": {"name": "r²SCAN", "program": "dft", "known_error": "On alloys and other crystals with few anions or none in our tests, it missed measured formation enthalpies by 0.05 eV per atom and volumes by 1.5% on average. Its competing phases and elements may have used any of our builds. Put on one zero, their energies agreed within 0.13 meV per atom in nine of ten, but about one magnetic run in fifty ended in another state."}, "notes": ["A learned potential took the relaxation's first steps, and DFT finished it. No distortion of lower symmetry was looked for, except any that an order of spins or orbitals brings, so the crystal may be unstable against one.", "The values with spin–orbit coupling rest on a further run, with no atom moved. All the others leave it out.", "The hull is built from a list of measured and predicted phases of these elements, in the same method. Most of those were relaxed by a learned potential and then loosely by DFT, which in a few left the potential's cell as it was.", "In our tests the cohesive energies of 22 transition metals missed by 0.4 eV per atom on average, and a compound carries its elements' errors in proportion.", "The states at the Fermi level are averaged over about 0.1 eV.", "A label such as Hf1 counts that element's sites, in the structure's order.", "Our list of phases has no other structure of this formula, so none was compared."], "values": {"formation_energy_eV_per_atom": -0.712, "energy_above_hull_meV_per_atom": 39, "cohesive_energy_eV_per_atom": 5.44, "band_gap_eV": 0.0, "states_at_fermi_level_per_eV_per_atom": 0.36, "unenhanced_sommerfeld_coefficient_mJ_per_K2_per_mol_of_atoms": 0.84, "density_g_per_cm3": 12.95, "volume_Å3_per_atom": 16.29, "magnetic_order": "none", "formation_energy_with_spin_orbit_eV_per_atom": -0.708, "band_gap_with_spin_orbit_eV": 0.0, "states_at_fermi_level_with_spin_orbit_per_eV_per_atom": 0.35, "dimensions_of_bonding": 3, "is_polar": false, "nearest_neighbours_Å": {"Hf–Cu": 2.71, "Hf–Pt": 2.71, "Pt–Al": 2.71, "Cu–In": 2.83}, "neighbours": {"Hf1": "4 Cu at 2.83 Å, 4 Pt at 2.83 Å, 4 In at 3.18 Å and 2 Al at 3.21 Å", "Hf2": "4 Pt at 2.71 Å, 4 Cu at 2.71 Å, 4 Al at 3.18 Å and 2 In at 3.21 Å", "Pt": "4 Hf (2 at 2.71 and 2 at 2.83 Å), 2 Al at 2.71 Å, 2 In at 2.83 Å and 5 Cu (1 at 3.00 and 4 at 3.18 Å)", "Cu": "4 Hf (2 at 2.71 and 2 at 2.83 Å), 2 Al at 2.71 Å, 2 In at 2.83 Å and 5 Pt (1 at 3.00 and 4 at 3.18 Å)", "In": "4 Cu at 2.83 Å, 4 Pt at 2.83 Å and 6 Hf (4 at 3.18 and 2 at 3.21 Å)", "Al": "4 Pt at 2.71 Å, 4 Cu at 2.71 Å and 6 Hf (4 at 3.18 and 2 at 3.21 Å)"}, "lowest_mixture_of_other_formulas": [{"formula": "HfPtAl", "space_group": "P-62c", "share_of_atoms": 0.375, "formation_energy_eV_per_atom": -1.118, "structure_is_from": "the Materials Project"}, {"formula": "HfPtCu4", "space_group": "F-43m", "share_of_atoms": 0.25, "formation_energy_eV_per_atom": -0.426, "structure_is_from": "Alexandria"}, {"formula": "Hf2Pt2In", "space_group": "P4_2/mnm", "share_of_atoms": 0.208, "formation_energy_eV_per_atom": -1.033, "structure_is_by_analogy": true}, {"formula": "CuIn", "space_group": "P6/mmm", "share_of_atoms": 0.167, "formation_energy_eV_per_atom": -0.061, "structure_is_from": "Alexandria"}], "energy_above_that_mixture_meV_per_atom": 39}, "structure": {"cell": {"a": 4.503, "c": 6.427}, "sites": [["Hf", "1a", 0, 0, 0], ["Hf", "1c", 0.5, 0.5, 0.5], ["Pt", "2g", 0, 0.5, 0.2666], ["Cu", "2g", 0, 0.5, 0.7335], ["In", "1b", 0.5, 0.5, 0], ["Al", "1d", 0, 0, 0.5]], "relaxed_in": "r²SCAN", "before_relaxation": {"source": "a calculated one from the Open Quantum Materials Database", "space_group": "P-4m2", "cell": {"a": 4.536, "c": 6.444}, "sites": [["Hf", "1a", 0, 0, 0], ["Hf", "1c", 0.5, 0.5, 0.5], ["Pt", "2g", 0, 0.5, 0.2681], ["Cu", "2g", 0, 0.5, 0.738], ["In", "1b", 0.5, 0.5, 0], ["Al", "1d", 0, 0, 0.5]]}}, "notes_on_the_results": {"notes": ["The formation energy is relative to hcp Hf, fcc Pt, fcc Cu, tetragonal In and fcc Al.", "No lower state came from starting with parallel or opposed spins."]}, "run_times": {"relaxation_and_ground_state": ["The learned potential PET-MAD, first guess at the structure, which DFT may not use (8 atoms): 12 s on 4 vCPUs (AMD EPYC).", "r²SCAN single point, 9 runs: from 11 s (8 atoms, 256 k-points, light settings) to 40 s (16 atoms, 128 k-points, spin-polarised, light settings) on 4 vCPUs (AMD EPYC), summing to 3.6 min.", "r²SCAN single point (16 atoms, 128 k-points, spin-polarised, light settings): 20 s on 16 vCPUs (AMD EPYC).", "r²SCAN relaxation (8 atoms, 256 k-points, 5 steps): 26 s on 4 vCPUs (AMD EPYC).", "r²SCAN single point with band energies (8 atoms, 360 k-points, bands at 179 k-points): 39 s on 4 vCPUs (AMD EPYC).", "r²SCAN single point with density of states (8 atoms, 245 k-points, 1,960-point k-mesh for the density of states): 31 s on 4 vCPUs (AMD EPYC).", "r²SCAN+SOC single point with density of states (8 atoms, 245 k-points, 1,960-point k-mesh for the density of states): 34 s on 16 vCPUs (AMD EPYC).", "Together these used 36 vCPU-minutes."]}}